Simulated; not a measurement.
{"formula": "NaLiCu2O4", "space_group": "Cm", "property": "Bader charges", "method": {"name": "r²SCAN, with Bader's analysis of the density", "program": "our DFT code", "known_error": "In our tests on over 100 crystals, our DFT code's and VASP's mean charges of an element differed by 0.01 e in the median, and by about 0.3 e at most, in perchlorates, where our DFT code's match a calculation with all the electrons."}, "notes": ["Sites are numbered by element in the order of the structure's list, and are given only where an element's atoms differ by 0.05 e or more.", "A Bader charge is not an oxidation state: in a salt it's usually smaller, and in an alloy it also counts how the atoms share the space.", "Our own script averages the atoms' charges, and gives any maximum of the density on a bond between two like atoms of a non-metal or metalloid to those atoms."], "caution": "The crystal's structure or ground state is in some doubt; see the notes after the results.", "structure": {"cell": {"a": 10.227, "b": 2.712, "c": 7.796, "beta": 124.18}, "sites": [["Na", "2a", 0, 0, 0], ["Li", "2a", 0.3003, 0, 0.5597], ["Cu", "2a", 0.134, 0, 0.729], ["Cu", "2a", 0.8361, 0, 0.2207], ["O", "2a", 0.2578, 0, 0.2933], ["O", "2a", 0.4024, 0, 0.1334], ["O", "2a", 0.5353, 0, 0.7724], ["O", "2a", 0.7309, 0, 0.6813]], "relaxed_in": "r²SCAN", "starting_structure": "a calculated one, made by putting other elements into a structure from the Materials Project or the Crystallography Open Database and relaxing it with the learned potential PET-OMat"}, "values": {"mean_charges_e": {"Na": 0.87, "Li": 0.9, "Cu": 1.27, "O": -1.08}, "charges_of_unlike_sites_e": {"O1": -1.08, "O2": -1.05, "O3": -1.08, "O4": -1.11}, "mean_basin_volumes_Å3": {"Na": 7.7, "Li": 3.1, "Cu": 10.4, "O": 14.5}}, "ground_state": {"method": "r²SCAN", "program": "our DFT code", "energy_above_hull_meV_per_atom": 45, "magnetic_order": "none"}, "notes_on_the_results": {"notes": ["The remaining notes are on the crystal's structure and ground state.", "In r²SCAN, a gap as narrow as this crystal's is often half the real one, or less."]}, "run_times": {"this_property": ["Our DFT code, r²SCAN single point with Bader charges (8 atoms, 450 k-points): 39 s on 4 vCPUs (Intel Xeon)."]}}